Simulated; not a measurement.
{"formula": "LuH2", "space_group": "Fm-3m", "property": "relaxed structure and ground state", "method": {"name": "r²SCAN+D4", "program": "dft", "in_general": "The crystal is relaxed with density functional theory in a plane-wave PAW code, using r²SCAN+D4, with spin. That is r²SCAN, a meta-GGA functional, with the D4 correction for dispersion forces. DFT starts from a learned potential's guess (PET-MAD or PET-OMat) where that lies near the starting structure, and from the starting structure too where the guess goes far. A few collinear magnetic orders are tried wherever a moment survives, and the relaxation keeps the starting symmetry unless such an order lowers it. All this is at 0 K, for perfectly ordered crystals, without zero-point energy, spin–orbit coupling or a Hubbard U. D4 adds an attraction between pairs of atoms, whose strength goes by their elements, their numbers of neighbours and their estimated charges, and a term for triples. For many elements the pairs' strength can change abruptly with the number of neighbours, which put steps of up to 40 meV per atom in the energies of their measured crystals as we scaled the cells. Such steps turned up with Be, Na, Mg, K, Ca, Cr, Mn, Fe, Co, Ni, Rb, Sr, Tc, Ru, Pd, In, Sn, Cs, Ba, Eu, Re, Os, Tl and Pb, though seldom with some of them. Smaller ones, of up to about 7 meV per atom, also turned up with some of the other elements, most often Mo and W."}, "structure": {"cell": {"a": 4.967}, "sites": [["Lu", "4a", 0, 0, 0], ["H", "8c", 0.25, 0.25, 0.25]], "relaxed_in": "r²SCAN+D4", "starting_structure": "a measured one from the Crystallography Open Database", "before_relaxation": {"space_group": "Fm-3m", "cell": {"a": 5.033}, "sites": [["Lu", "4a", 0, 0, 0], ["H", "8c", 0.25, 0.25, 0.25]]}}, "values": {"volume_Å3_per_atom": 10.21, "density_g_per_cm3": 9.59, "formation_energy_eV_per_atom": -0.821, "band_gap_eV": 0.0, "magnetic_order": "none"}, "measured": ["Measured at an unlisted temperature: a = 5.033 Å (Wyckoff, Crystal Structures, volume 1, 1963; COD 9009021). The relaxed volume is 3.9% smaller."], "notes_on_the_results": {"notes": ["Relaxed LuH₂: space group Fm-3m, 3 atoms in the primitive cell, 10.21 Å³ per atom, 9.59 g/cm³", "Neighbours: Lu has 8 H at 2.15 Å and 12 Lu at 3.51 Å [LuH₈ cube]. H has 4 Lu at 2.15 Å.", "Formation energy: −0.821 eV per atom, from hcp Lu (space group P6_3/mmc, ferromagnetic in r²SCAN+D4, unlike the real metal; the moments lower it by about 25 meV per atom) and H₂ molecules.", "Magnetism: no moments. No lower state came from starting with parallel spins.", "Band gap (r²SCAN+D4): none, so it is a metal. The density of states at the Fermi level, averaged over about 0.1 eV, is 0.18 per eV per atom."]}, "run_times": {"this_calculation": ["r²SCAN+D4 single point, 4 runs (3 atoms): from 3 s (10×10×10 k-mesh, spin-polarised, light settings) to 5 s (7×7×7 k-mesh, spin-polarised) on 4 vCPUs (Intel Xeon), summing to 16 s.", "r²SCAN+D4 relaxation, 2 runs (3 atoms): 5 s (11×11×11 k-mesh, 5 steps) and 7 s (19×19×19 k-mesh, 4 steps) on 4 vCPUs (Intel Xeon).", "r²SCAN+D4 single point with band energies (3 atoms, 11×11×11 k-mesh, bands at 232 k-points): 4 s on 4 vCPUs (Intel Xeon).", "Together these used 2.1 vCPU-minutes."]}}